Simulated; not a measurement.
{"material": "amorphous Y₂O₃", "defect": "Ga in place of Y", "method": "These results are calculated by density functional theory, in the hybrid HSE06 unless a key names another functional. The film is modelled by 6 periodic cells, with no surface, which were chosen from 12 for a low energy and a wide gap. First the learned potential PET-MAD-S 1.6 quenched them from the melt at about 600 K/ps, with springs to keep hot anions from pairing. r²SCAN then aged each by keeping whichever of over 100 local disturbances lowered it, and r²SCAN+rVV10 relaxed it to zero stress. Plain r²SCAN then relaxed its atoms once more. Each site is a random Y atom of a cell. The film only relaxes about the defect, and isn't melted or annealed with it, so an impurity that was there during growth may be bonded otherwise. Our plane-wave PAW DFT code relaxed each charge at fixed volume and spin, first in r²SCAN (500 eV) from distorted starts and from the neighbouring charges' structures, and then in HSE06 (450 eV) from the best of those, at the k-point (¼, ¼, ¼), with Γ too for the band edges. Spin–orbit coupling and zero-point motion are left out. Charged cells have Kumagai and Oba's correction, and vertical levels that of Gake et al., both in our own code, with the film's dielectric constants from perturbation theory in r²SCAN, at Γ in one to three of its cells.", "known_error": "In our tests, mostly on vacancies, H and main-group guests in oxides and nitrides, a site's thermodynamic level in HSE06 moved by 0.05 eV in VASP at the same structures (root mean square), by 0.2 in a cell four times as large, and by 0.2 with 60% more starts, which moved a mean of six sites by 0.1. Most hardly moved, and a few by 1 eV or more. Those starts moved HSE06's vertical levels by 0.4 eV, and formation energies in both HSE06 and r²SCAN by 0.2, apart from two sites in Si₃N₄. Where we compared them, HSE06's gaps of such cells lay from about 1.5 eV under measured ones (SiO₂ and AlN) to about 1 over (Nb₂O₅), so whether a level near an edge is in a real film's gap isn't settled.", "check_against_measurements": "In HSE06, eleven vertical levels in amorphous oxides were 0.9 eV from measured absorption, photoemission and detrapping energies (root mean square), which misses our bar of 0.6, though an absorption also has the attraction that these leave out. The error in a change was 1.2 eV, against 2.1 for predicting none. HSE06's thermodynamic levels in two silicate glasses failed against redox potentials in melts: under 80% of pairs were in order, and changes were worse than predicting none. A melt compensates each charge and these cells don't, and the errors follow the defect's charge, by about 1 eV for each unit.", "definitions": "A level is the Fermi level at which two relaxed charges are equal in energy, whatever barrier lies between them. A vertical level keeps the atoms of its first charge, and has no attraction between electron and hole. Each method's edges are its own highest filled and lowest empty levels of the same cell with nothing added. They can be tail states, and they and the film's own traps can lie on the miscoordinated atoms that a fast quench leaves. U is the level at which a charge gains an electron less that at which it loses one. It is given only at sites where every carrier is on or beside the defect, and the spin on the Ga changes in both steps with no bond between anions made or broken, so its mean needn't be the difference of the mean levels. A carrier counts as spread if under about half of it lies in a sphere of 15 atoms' volume. So small a cell can't hold a shallow, hydrogen-like state. A state with no unpaired electron is spin-restricted. Each method has its own state of each charge, which is the lowest that it found, except that one with a spread carrier has to be 0.7 eV lower to count, and one with a carrier trapped elsewhere 0.5 eV. Charges that weren't tried can be lower, as the film itself can trap further carriers. A bond is any contact within 0.45 Å of the covalent radii's sum that no third atom bridges at over 80°. Formation energies have the Fermi level at the method's own valence edge, and exchange atoms with α-Ga and hcp Y. They leave out what the glass itself gained, where undoing the defect shows a gain. If the Ga held all the change, its formal valence would be the charge plus 3. An atom's spin or share is that in its Voronoi cell.", "charges_tried": ["+1", "0", "−1", "−2"], "site": "6 of 6", "place_angstrom": [9.82, 7.26, 1.63], "bonds_of_the_Y_that_was_there_in_r2scan": "O at 2.13, O at 2.21, O at 2.21, O at 2.25, O at 2.31 Å", "the_host_cells_atoms_by_number_of_bonds_in_r2scan": {"O": {"3": 6, "4": 49, "5": 8}, "Y": {"5": 8, "6": 24, "7": 10}}, "structure_before_relaxing_made_from_the_r2scan_host": {"lattice_angstrom": [[11.605, -0.215, 0.183], [-0.215, 11.305, 0.391], [0.176, 0.379, 11.772]], "positions_angstrom": {"O1": [-0.41, 0.93, 12.12], "O2": [6.47, 3.55, 2.12], "O3": [4.42, 1.13, 8.62], "O4": [11.68, 0.71, 3.46], "O5": [8.88, 2.9, -0.3], "O6": [1.23, 11.81, 10.19], "O7": [3.0, 3.74, 3.3], "O8": [2.15, 9.4, 5.01], "O9": [9.16, 2.16, 5.66], "O10": [8.47, 10.74, 4.76], "O11": [7.64, 7.24, 1.96], "O12": [4.98, 7.55, 0.39], "O13": [8.04, 4.28, 8.83], "O14": [4.86, 3.92, 7.53], "O15": [8.66, 6.51, 5.47], "O16": [3.49, 5.86, 12.77], "O17": [0.85, 2.41, 6.83], "O18": [4.83, 4.09, 11.11], "O19": [11.3, 9.47, 8.98], "O20": [5.01, 6.1, 3.46], "O21": [5.11, 1.3, 1.24], "O22": [7.23, 9.46, 10.69], "O23": [4.6, -0.33, 10.94], "O24": [2.34, 4.78, 6.67], "O25": [6.36, 1.34, 4.34], "O26": [8.98, 1.95, 2.37], "O27": [11.36, -3.45, 5.2], "O28": [9.47, 0.13, 8.79], "O29": [1.27, 5.85, 9.19], "O30": [10.18, 9.02, 3.08], "O31": [7.47, 10.83, 1.96], "O32": [4.38, 6.94, 6.11], "O33": [2.37, 1.24, 0.44], "O34": [9.74, 6.92, 9.36], "O35": [5.02, 9.41, 8.68], "O36": [10.98, -0.19, 6.25], "O37": [11.0, 2.53, 9.35], "O38": [3.23, 0.76, 3.18], "O39": [2.44, 7.26, 3.02], "O40": [6.64, 6.77, 8.23], "O41": [6.85, 1.7, 10.5], "O42": [1.17, 6.44, 0.11], "O43": [11.4, 6.46, 3.01], "O44": [8.24, 9.14, 7.31], "O45": [4.02, 2.17, 5.59], "O46": [4.13, 6.34, 9.62], "O47": [10.5, 8.8, 11.59], "O48": [11.62, 3.65, 3.72], "O49": [10.12, 5.8, 12.34], "O50": [1.66, 9.56, 1.69], "O51": [8.98, 4.79, 3.36], "O52": [2.45, 3.23, 9.67], "O53": [2.2, -0.04, 7.03], "O54": [4.93, 9.97, 5.59], "O55": [4.92, 9.47, 2.63], "O56": [7.24, 1.13, 7.72], "O57": [1.97, 8.42, 8.15], "O58": [10.48, 4.89, 6.88], "O59": [6.31, 4.12, 5.04], "O60": [6.84, 8.33, 4.67], "O61": [0.95, 3.95, 12.55], "O62": [1.82, 8.77, -0.97], "O63": [6.85, 6.02, 11.0], "Y64": [6.01, 2.39, 6.48], "Y65": [12.11, 10.28, 11.99], "Y66": [0.63, 9.45, 6.77], "Y67": [9.24, 9.2, 9.6], "Y68": [9.89, -0.1, 2.38], "Y69": [11.25, 1.9, 5.21], "Y70": [2.97, 6.59, 7.81], "Y71": [7.95, 2.93, 3.99], "Y72": [4.27, 2.02, 10.8], "Y73": [4.12, 8.07, 4.18], "Y74": [10.21, 3.65, 1.7], "Y75": [6.04, 11.23, 9.72], "Y76": [6.54, 8.94, 1.12], "Y77": [1.57, 5.32, 2.31], "Y78": [12.02, 4.1, 8.07], "Y79": [7.13, 6.16, 3.88], "Y80": [2.92, 10.37, 9.27], "Y81": [4.12, 4.8, 5.22], "Y82": [8.73, 6.05, 7.61], "Y83": [3.48, 10.9, 1.71], "Y84": [4.79, 2.4, 3.14], "Y85": [0.05, 0.7, 8.11], "Y86": [0.46, 7.74, 9.99], "Y87": [3.21, 11.25, 5.59], "Y88": [0.73, 8.62, 3.51], "Y89": [3.0, 2.51, 7.56], "Y90": [2.8, 7.74, 0.74], "Y91": [7.24, 1.73, 0.84], "Y92": [6.44, 10.56, 4.01], "Y93": [8.85, 5.36, 10.76], "Y94": [1.61, 2.08, 2.36], "Y95": [0.57, 1.98, -0.86], "Y96": [9.12, 8.68, 5.16], "Y97": [5.59, 5.66, 12.82], "Y98": [5.84, 4.81, 9.26], "Y99": [2.65, 5.15, 10.88], "Y100": [10.55, 5.49, 4.78], "Y101": [6.04, 8.44, 6.84], "Y102": [8.75, 2.23, 9.43], "Y103": [8.59, 11.41, 6.92], "Y104": [5.78, 7.83, 10.08], "Ga105": [9.82, 7.26, 1.63]}}, "gap_in_hse06_ev": 5.1, "gap_in_r2scan_ev": 4.08, "levels": [{"charges": "+1/0", "above_valence_edge_in_hse06_ev": 0.98, "below_conduction_edge_in_hse06_ev": 4.12, "above_valence_edge_in_r2scan_ev": 0.29, "notes_on_hse06": ["Here a carrier lies mainly on the film's atoms beyond the defect's first neighbours at charge +1, in a trap that the film has anyway or that the defect made."]}, {"charges": "0/−1", "above_valence_edge_in_hse06_ev": 4.5, "below_conduction_edge_in_hse06_ev": 0.6, "above_valence_edge_in_r2scan_ev": 3.75}, {"charges": "−1/−2", "above_valence_edge_in_hse06_ev": 3.96, "below_conduction_edge_in_hse06_ev": 1.14, "above_valence_edge_in_r2scan_ev": 3.19}, {"charges": "0/−2", "above_valence_edge_in_hse06_ev": 4.23, "below_conduction_edge_in_hse06_ev": 0.87, "above_valence_edge_in_r2scan_ev": 3.47}], "vertical_levels": [{"from_charge": "−1", "to_charge": "0", "above_valence_edge_in_hse06_ev": 2.57, "below_conduction_edge_in_hse06_ev": 2.53}, {"from_charge": "−1", "to_charge": "−2", "above_valence_edge_in_hse06_ev": 5.32, "below_conduction_edge_in_hse06_ev": -0.22, "notes_on_hse06": ["Here it lies within the conduction band."]}, {"from_charge": "−2", "to_charge": "−1", "above_valence_edge_in_hse06_ev": 2.01, "below_conduction_edge_in_hse06_ev": 3.09}], "u_by_charge_in_hse06_ev": {"−1": -0.54}, "states_in_hse06": [{"charge": "+1", "unpaired_electrons": 1, "carriers": "some trapped elsewhere in the film", "lowest_of_the_charges_tried_at_fermi_levels": "below 0.98 eV", "formation_energy_in_r2scan_ev": 4.31, "correction_included_in_hse06_ev": -0.01, "bonds_of_the_added_Ga": "O at 1.91, O at 1.92, O at 1.93, O at 1.98, O at 2.25 Å", "atoms_with_most_spin": [{"atom": "O42", "spin": 0.69, "from_the_added_atom_angstrom": 3.4, "bonds": "Y at 2.27, Y at 2.33, Y at 2.38, Y at 2.66 Å"}, {"atom": "O16", "spin": 0.29, "from_the_added_atom_angstrom": 5.3, "bonds": "Y at 2.17, Y at 2.19, Y at 2.22, Y at 2.29 Å"}], "other_minima": [{"uncorrected_energy_over_this_in_hse06_ev": 0.43, "unpaired_electrons": 1}, {"uncorrected_energy_over_this_in_hse06_ev": 0.66, "unpaired_electrons": 1, "carriers": "on or beside the defect"}], "unpaired_electrons_tried_in_either_method": [1], "starts": {"HSE06": 4, "r²SCAN": 10}, "largest_force_ev_per_angstrom": 0.014, "relaxed_positions_of_atoms_that_moved_over_0.15_angstrom": {"O11": [8.06, 7.37, 2.08], "O16": [3.36, 5.93, 12.67], "O42": [1.31, 6.31, 0.28], "O43": [11.26, 6.51, 2.88], "O47": [10.64, 8.6, 11.81], "O49": [10.03, 5.97, 12.48], "Y67": [9.15, 9.21, 9.46], "Y76": [6.73, 8.88, 1.16], "Y96": [9.09, 8.64, 5.0]}}, {"charge": "0", "unpaired_electrons": 0, "lowest_of_the_charges_tried_at_fermi_levels": "above 0.98 eV and below 4.23 eV", "formation_energy_in_r2scan_ev": 4.61, "bonds_of_the_added_Ga": "O at 1.79, O at 1.85, O at 1.85, O at 1.90 Å", "other_minima": [{"uncorrected_energy_over_this_in_hse06_ev": 0.05, "unpaired_electrons": 0}], "unpaired_electrons_tried_in_either_method": [0], "starts": {"HSE06": 2, "r²SCAN": 10}, "largest_force_ev_per_angstrom": 0.015, "relaxed_positions_of_atoms_that_moved_over_0.15_angstrom": {"O11": [7.11, 6.85, 1.9], "O20": [4.95, 6.02, 3.6], "O30": [10.26, 9.16, 3.25], "O42": [1.04, 6.46, 0.2], "O47": [10.8, 8.59, 11.75], "O49": [10.05, 5.8, 12.47], "O51": [8.98, 4.67, 3.5], "Y67": [9.16, 9.19, 9.45], "Y76": [6.62, 8.78, 1.16], "Y77": [1.7, 5.26, 2.41], "Y86": [0.5, 7.84, 9.82], "Y97": [5.67, 5.78, 12.9], "Ga105": [10.97, 6.79, 1.1]}}, {"charge": "−1", "unpaired_electrons": 1, "carriers": "on or beside the defect", "formation_energy_in_r2scan_ev": 8.36, "correction_included_in_hse06_ev": 0.18, "bonds_of_the_added_Ga": "O at 1.83, O at 1.96, O at 2.03, O at 2.11 Å", "atoms_with_most_spin": [{"atom": "Ga105", "spin": 0.41}, {"atom": "O47", "spin": 0.13, "from_the_added_atom_angstrom": 2.1, "bonds": "Ga at 2.11, Y at 2.22, Y at 2.32, Y at 2.32 Å"}, {"atom": "O43", "spin": 0.1, "from_the_added_atom_angstrom": 2.0, "bonds": "Ga at 2.03, Y at 2.20, Y at 2.26, Y at 2.31 Å"}], "other_minima": [{"uncorrected_energy_over_this_in_hse06_ev": 0.09, "unpaired_electrons": 1, "carriers": "some trapped elsewhere in the film"}, {"uncorrected_energy_over_this_in_hse06_ev": 0.25, "unpaired_electrons": 1}], "unpaired_electrons_tried_in_either_method": [1], "starts": {"HSE06": 3, "r²SCAN": 16}, "largest_force_ev_per_angstrom": 0.013, "relaxed_positions_of_atoms_that_moved_over_0.15_angstrom": {"O11": [7.09, 6.88, 1.89], "O19": [11.24, 9.44, 8.81], "O20": [4.94, 6.03, 3.58], "O30": [10.21, 9.17, 3.29], "O42": [1.01, 6.46, 0.11], "O43": [11.46, 6.28, 2.97], "O47": [10.61, 8.69, 11.37], "O49": [10.06, 5.95, 12.48], "O51": [8.97, 4.69, 3.52], "Y74": [10.23, 3.77, 1.86], "Y76": [6.6, 8.81, 1.16], "Y77": [1.7, 5.25, 2.41], "Y86": [0.48, 7.84, 9.74], "Y93": [8.81, 5.47, 10.86], "Y97": [5.64, 5.81, 12.9], "Ga105": [10.99, 6.97, 1.12]}}, {"charge": "−2", "unpaired_electrons": 0, "carriers": "on or beside the defect", "lowest_of_the_charges_tried_at_fermi_levels": "above 4.23 eV", "formation_energy_in_r2scan_ev": 11.55, "correction_included_in_hse06_ev": 0.59, "bonds_of_the_added_Ga": "O at 1.93, O at 2.01, Y at 3.10 Å", "unpaired_electrons_tried_in_either_method": [0, 2], "starts": {"HSE06": 2, "r²SCAN": 30}, "largest_force_ev_per_angstrom": 0.018, "relaxed_positions_of_atoms_that_moved_over_0.15_angstrom": {"O11": [6.89, 6.75, 1.95], "O12": [4.92, 7.65, 0.27], "O20": [4.89, 5.99, 3.72], "O30": [10.34, 9.23, 3.31], "O43": [11.53, 6.34, 3.09], "O47": [10.65, 8.79, 11.45], "O49": [9.97, 6.06, 12.44], "O51": [8.93, 4.71, 3.49], "Y74": [10.19, 3.88, 1.81], "Y76": [6.64, 8.74, 1.19], "Ga105": [9.48, 7.52, 1.18]}}]}